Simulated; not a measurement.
{"formula": "Ca2ZnGe", "space_group": "P2_1/m", "property": "plasma frequency and Fermi velocity", "method": {"name": "r²SCAN", "program": "The DFT code and BoltzTraP2 26.3.1", "known_error": "In our tests on 28 metals, its plasma frequencies missed the measured ones by 13% in the median and were mostly too high, most of all in the magnets Fe and FeSn, at 1.7 and 2.6 times the measured."}, "notes": ["BoltzTraP2 interpolated the bands from 773 irreducible k-points. The sums over the Fermi surface are at 300 K, without spin–orbit coupling. The plasma frequency is Drude's, unscreened. All electrons are taken to have one mean free path λ, which isn't calculated. Correlations that make electrons heavier are left out."], "caution": "Some of these results are doubtful; see the notes after them.", "structure": {"cell": {"a": 6.08, "b": 4.31, "c": 8.097, "beta": 109.71}, "sites": [["Ca", "2e", 0.2055, 0.25, 0.4232], ["Ca", "2e", 0.2183, 0.25, 0.9322], ["Zn", "2e", 0.6294, 0.25, 0.7789], ["Ge", "2e", 0.6432, 0.25, 0.2872]], "relaxed_in": "r²SCAN", "starting_structure": "a calculated one from the Alexandria database"}, "values": {"plasma_frequency_eV": 0.57, "rms_fermi_velocity_1e5_m_per_s": 2.28, "resistivity_times_mean_free_path_1e-16_ohm_m2": 405, "lowest_plasma_frequency_eV": 0.32, "highest_plasma_frequency_eV": 0.74, "resistivity_times_mean_free_path_along_best_axis_1e-16_ohm_m2": 285, "resistivity_times_mean_free_path_along_worst_axis_1e-16_ohm_m2": 849}, "ground_state": {"method": "r²SCAN", "program": "dft", "energy_above_hull_meV_per_atom": 32, "magnetic_order": "none"}, "notes_on_the_results": {"notes": ["The plasma frequency is 0.74 eV at 2° from the normal to the ab plane, 0.58 at 2° from a and 0.32 along b, with a root mean square of 0.57. On their own k-mesh, these sums have 0.060 states per eV and atom at the Fermi level.", "The resistivity times λ is 285 × 10⁻¹⁶ Ω m² at 13° from [101], 366 at 4° from [10−1] and 849 along b, with a harmonic mean of 405.", "In this method it has few carriers, whose number rests on a slight overlap of the bands, so these figures are only rough.", "The remaining notes are on the crystal's structure and ground state.", "The ground state's bands, in r²SCAN, touch or overlap only slightly, and that functional can close a real gap."]}, "run_times": {"this_property": ["r²SCAN single point with band energies, 5 runs (8 atoms, 240 k-points): from 9 s (bands at 110 k-points) to 21 s (bands at 773 k-points) on 16 vCPUs (AMD EPYC), summing to 68 s.", "BoltzTraP2, band interpolation and Boltzmann transport, 3 runs (8 atoms, 4 bands): from 3 s (110 irreducible k-points) to 4 s (773 irreducible k-points) on 4 vCPUs (AMD EPYC), summing to 10 s.", "Together these used 19 vCPU-minutes."]}}